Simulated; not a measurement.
{"material": "Rh(001) on Ga₂O₃(010) (β-gallia structure)", "family": "metal films on oxides and halides", "design": {"metal": "Rh(001)", "substrate": "Ga2O3(010)"}, "interface": "Rh(001) on Ga₂O₃(010) (β-gallia structure)", "metal_structure": "fcc", "model": "A clean film on a clean face, at 0 K. It is strained to a common cell with at least six of its atoms to a layer, and never to a smaller one or a multiple of that, even where the two lattices match, so it usually meets the face at many different sites. The work of adhesion is the work to part them, or twice the metal's surface energy if that is less. The contact angle follows from it by the Young–Dupré equation.", "method": "r²SCAN+rVV10 with PAW at 450 eV, in the DFT code. The learned potential PET-MAD searched for the face's reconstruction and the film's placing, and DFT relaxed the lowest that it found, with the ceramic's lower half held and the film's outer layers rigid. There is no dipole correction. Each material's crystal and surface energy, and an insulator's band edges, were calculated once beforehand, and aren't among this design's timed runs.", "check_against_measurements": {"summary": "The work of adhesion was compared with published wetting, mostly read at second hand (Harding 1970, Ogino 1973, Li 1992, Gladkikh 2015, and others). Nearly all is of liquid drops, whose works were divided by 0.78, the median ratio of the liquids' measured tensions to the calculated surface energies. On 46 pairs, changes were 0.73 J/m² off, against 0.84 for predicting none, but changes of substrate alone were no better than predicting none, and Fe, Co and Ni on silica came out about 1 J/m² too low. So the least change is supported only for a change of metal. A single contact angle, fitted to all pairs, does better, at 0.60. Pairs that reacted in the laboratory were left out, though some are allowed here, such as Ti on MgO. The angle was not scored, and the height and the barrier are unchecked. Three pairs that were found later, on Y₂O₃ and BaTiO₃, were missed by 0.4 to 0.6 J/m², and leave those figures nearly as they are. Only 16 of the listed crystals were compared, so the rest are unchecked, as are films of Sb, Bi and compounds.", "properties": {"work of adhesion": {"bar": "missed, with an error in a change of 0.73 J/m² where at most 0.45 was allowed, and 73% of signs right where 80% were needed", "least_change_taken_as_resolved": "0.8 J/m²"}}, "failed": {"a work of adhesion's change between two substrates": "an error in a change of 0.68 J/m², against a bar of 0.45 and 0.60 for predicting no change"}}, "known_limit": "The work to part is the strained film's, while the metal's surface energy is the unstrained one. The contact angle, the cap on the work of adhesion and any interface energy therefore mix the two, and may be biased where the strain changes the film's area by over 5%, as it does in this cell. The size of that bias wasn't calculated.", "caution": "Some of these results are doubtful; see the notes after them.", "work_of_adhesion_J_per_m2": 2.51, "work_to_part_J_per_m2": 2.51, "work_to_part_before_sides_relax_J_per_m2": 4.2, "work_to_part_by_PET_MAD_J_per_m2": 1.83, "given_back_as_sides_relax_J_per_m2": {"film": 0.2, "ceramic": 1.49}, "contact_angle_degrees": 101, "metal_surface_energy_J_per_m2": 3.08, "ceramic_surface_energy_mean_of_both_faces_J_per_m2": 2.01, "first_layer_above_highest_ceramic_atom_angstrom": 1.52, "first_layer_to_nearest_ceramic_atom": {"Rh–Ga": {"least_angstrom": 2.42, "mean_angstrom": 2.58, "film_atoms": 18, "film_atoms_near_the_least": 13, "near_means_within_angstrom": 0.35}, "Rh–O": {"least_angstrom": 2.02, "mean_angstrom": 2.29, "film_atoms": 18, "film_atoms_near_the_least": 15, "near_means_within_angstrom": 0.35}}, "in_the_top_angstrom_of_a_cell_of_the_bare_face": "6 O and 4 Ga", "area_angstrom2": 137.4, "film_principal_strains": [0.0505, 0.0128], "angle_as_laid_between_film_shortest_in_plane_bond_and_face_shortest_repeat_degrees": 13.5, "k_mesh": [2, 2, 1], "electron_barrier_with_HSE06_edges_eV": 1.25, "ceramic_HSE06_gap_on_its_mesh_eV": 4.26, "barrier_range_over_the_middle_atoms_eV": 0.7, "barrier_definition": "The bulk's HSE06 conduction edge, lined up on the electrostatic potential at the slab's middle atoms, less the slab's r²SCAN+rVV10 Fermi level. The range is the span of those atoms' line-ups. That span is between single sites of a thin, relaxed slab, and isn't the mean's error. In 173 test designs the innermost atoms alone moved the mean by at most about 0.25 eV.", "bulk_HSE06_and_r2SCAN_edges_seconds_on_16_CPUs": 66, "crystals": ["Ga₂O₃ is indexed in C2/m, with a = 12.210 Å, b = 3.032 Å, c = 5.794 Å, β = 103.8°, as DFT relaxed it."], "structure_relaxed_by_PET_MAD": {"cell_angstrom": [[-2.736, 11.261, 0.0], [-12.202, 0.0, 0.0], [0.0, 0.0, 26.129]], "elements": ["Ga", "Ga", "Ga", "Ga", "Ga", "Ga", "Ga", "Ga", "O", "O", "O", "O", "O", "O", "O", "O", "O", "O", "O", "O", "Ga", "Ga", "Ga", "Ga", "Ga", "Ga", "Ga", "Ga", "O", "O", "O", "O", "O", "O", "O", "O", "O", "O", "O", "O", "Ga", "Ga", "Ga", "Ga", "Ga", "Ga", "Ga", "Ga", "O", "O", "O", "O", "O", "O", "O", "O", "O", "O", "O", "O", "Ga", "Ga", "Ga", "Ga", "Ga", "Ga", "Ga", "Ga", "O", "O", "O", "O", "O", "O", "O", "O", "O", "O", "O", "O", "Ga", "Ga", "Ga", "Ga", "Ga", "Ga", "Ga", "Ga", "O", "O", "O", "O", "O", "O", "O", "O", "O", "O", "O", "O", "Ga", "Ga", "Ga", "Ga", "Ga", "Ga", "Ga", "Ga", "O", "O", "O", "O", "O", "O", "O", "O", "O", "O", "O", "O", "Rh", "Rh", "Rh", "Rh", "Rh", "Rh", "Rh", "Rh", "Rh", "Rh", "Rh", "Rh", "Rh", "Rh", "Rh", "Rh", "Rh", "Rh", "Rh", "Rh", "Rh", "Rh", "Rh", "Rh", "Rh", "Rh", "Rh", "Rh", "Rh", "Rh", "Rh", "Rh", "Rh", "Rh", "Rh", "Rh", "Rh", "Rh", "Rh", "Rh", "Rh", "Rh", "Rh", "Rh", "Rh", "Rh", "Rh", "Rh", "Rh", "Rh", "Rh", "Rh", "Rh", "Rh", "Rh", "Rh", "Rh", "Rh", "Rh", "Rh", "Rh", "Rh", "Rh", "Rh", "Rh", "Rh", "Rh", "Rh", "Rh", "Rh", "Rh", "Rh"], "positions_angstrom": [[-5.7, 4.509, 5.843], [-7.068, 10.14, 5.843], [-7.867, 1.117, 5.842], [-9.235, 6.748, 5.842], [-2.08, 0.945, 5.85], [-3.448, 6.575, 5.85], [-11.49, 4.684, 5.85], [-12.858, 10.314, 5.85], [-4.823, 3.044, 5.566], [-6.191, 8.674, 5.566], [-8.747, 2.581, 5.566], [-10.115, 8.211, 5.566], [-13.172, 4.216, 5.524], [-14.54, 9.847, 5.524], [-0.398, 1.412, 5.524], [-1.765, 7.042, 5.524], [-9.691, 5.052, 5.501], [-11.059, 10.683, 5.501], [-3.879, 0.574, 5.5], [-5.247, 6.205, 5.5], [-11.604, 1.645, 7.02], [-12.972, 7.275, 7.02], [-1.965, 3.984, 7.02], [-3.333, 9.615, 7.02], [-8.916, 3.665, 7.067], [-10.284, 9.295, 7.067], [-4.653, 1.963, 7.068], [-6.021, 7.594, 7.068], [-10.246, 0.399, 7.186], [-11.614, 6.03, 7.186], [-3.324, 5.229, 7.186], [-4.692, 10.86, 7.186], [-6.508, 1.296, 7.074], [-7.876, 6.926, 7.074], [-7.061, 4.332, 7.073], [-8.429, 9.963, 7.073], [-2.647, 2.23, 7.177], [-4.015, 7.861, 7.177], [-10.922, 3.399, 7.177], [-12.29, 9.029, 7.177], [-6.082, 4.481, 8.649], [-7.45, 10.111, 8.649], [-7.489, 1.15, 8.649], [-8.857, 6.78, 8.649], [-2.152, 0.874, 8.649], [-3.52, 6.505, 8.649], [-11.418, 4.756, 8.649], [-12.786, 10.386, 8.649], [-4.843, 3.133, 8.649], [-6.211, 8.763, 8.649], [-8.727, 2.498, 8.649], [-10.095, 8.128, 8.649], [-1.057, 4.171, 8.649], [-2.425, 9.801, 8.649], [-12.513, 1.46, 8.649], [-13.881, 7.09, 8.649], [-9.429, 5.008, 8.649], [-10.797, 10.639, 8.649], [-4.141, 0.622, 8.649], [-5.509, 6.252, 8.649], [-11.475, 1.686, 10.138], [-12.845, 7.329, 10.145], [-2.094, 3.946, 10.139], [-3.459, 9.564, 10.146], [-8.926, 3.703, 10.117], [-10.273, 9.344, 10.114], [-4.644, 1.928, 10.118], [-6.034, 7.549, 10.114], [-10.197, 0.364, 10.177], [-11.58, 5.996, 10.151], [-3.373, 5.268, 10.177], [-4.725, 10.896, 10.152], [-6.485, 1.334, 10.194], [-7.869, 6.945, 10.21], [-7.086, 4.297, 10.193], [-8.437, 9.947, 10.21], [-2.67, 2.18, 10.165], [-4.06, 7.8, 10.184], [-10.9, 3.451, 10.165], [-12.246, 9.092, 10.182], [-6.162, 4.495, 11.784], [-7.422, 10.134, 11.768], [-7.408, 1.137, 11.786], [-8.883, 6.762, 11.768], [-2.143, 0.775, 11.672], [-3.529, 6.407, 11.701], [-11.427, 4.859, 11.673], [-12.778, 10.495, 11.708], [-4.925, 3.168, 11.643], [-6.345, 8.667, 11.648], [-8.645, 2.465, 11.646], [-9.963, 8.225, 11.649], [-1.038, 4.202, 11.642], [-2.367, 9.872, 11.618], [-12.532, 1.43, 11.641], [-13.937, 7.018, 11.617], [-9.391, 4.989, 11.67], [-10.782, 10.667, 11.8], [-4.178, 0.645, 11.668], [-5.524, 6.225, 11.798], [-11.76, 1.841, 13.248], [-13.167, 7.226, 13.25], [-1.805, 3.789, 13.251], [-3.139, 9.67, 13.251], [-8.998, 3.592, 13.073], [-10.498, 9.191, 13.138], [-4.568, 2.048, 13.075], [-5.809, 7.702, 13.136], [-10.288, 0.595, 13.29], [-11.56, 6.263, 13.024], [-3.28, 5.034, 13.303], [-4.747, 10.63, 13.024], [-6.382, 1.397, 13.355], [-8.302, 6.92, 13.528], [-7.183, 4.235, 13.357], [-7.99, 9.977, 13.533], [-2.62, 2.119, 13.022], [-3.882, 7.865, 13.017], [-10.95, 3.514, 13.022], [-12.425, 9.028, 13.021], [-8.376, 17.845, 15.292], [-7.114, 15.342, 15.0], [-5.826, 12.874, 15.083], [-4.686, 10.472, 15.075], [-6.002, 19.086, 15.066], [-10.745, 16.736, 14.908], [-9.516, 14.078, 14.931], [-8.289, 11.428, 14.906], [-9.643, 20.278, 15.048], [-14.354, 17.684, 15.076], [-13.21, 15.283, 15.08], [-11.92, 12.815, 15.001], [-10.66, 10.314, 15.292], [-12.13, 19.139, 15.046], [-4.721, 16.772, 15.002], [-15.62, 14.076, 15.255], [-14.313, 11.381, 14.999], [-15.759, 20.333, 15.073], [-7.876, 19.808, 16.9], [-6.54, 17.205, 16.968], [-5.308, 14.75, 16.933], [-3.926, 12.141, 16.927], [-2.68, 9.682, 16.9], [-10.251, 18.47, 16.942], [-8.971, 15.861, 16.848], [-7.676, 13.473, 16.826], [-6.446, 11.023, 16.89], [-13.898, 19.611, 16.9], [-12.596, 17.134, 16.89], [-11.364, 14.685, 16.824], [-10.069, 12.3, 16.852], [-8.789, 9.689, 16.941], [-16.36, 18.477, 16.9], [-15.115, 16.016, 16.926], [-13.733, 13.409, 16.934], [-12.5, 10.954, 16.966], [-8.398, 17.832, 18.735], [-7.112, 15.33, 18.735], [-5.826, 12.827, 18.735], [-4.54, 10.325, 18.735], [-5.99, 19.083, 18.735], [-10.806, 16.581, 18.735], [-9.52, 14.079, 18.735], [-8.234, 11.576, 18.735], [-9.684, 20.335, 18.735], [-14.499, 17.832, 18.735], [-13.213, 15.33, 18.735], [-11.927, 12.827, 18.735], [-10.641, 10.325, 18.735], [-12.091, 19.083, 18.735], [-4.704, 16.581, 18.735], [-15.621, 14.079, 18.735], [-14.335, 11.576, 18.735], [-15.785, 20.335, 18.735], [-7.837, 19.709, 20.629], [-6.551, 17.207, 20.629], [-5.265, 14.704, 20.629], [-3.98, 12.202, 20.629], [-2.694, 9.699, 20.629], [-10.245, 18.458, 20.629], [-8.959, 15.955, 20.629], [-7.673, 13.453, 20.629], [-6.387, 10.951, 20.629], [-13.938, 19.709, 20.629], [-12.652, 17.207, 20.629], [-11.366, 14.704, 20.629], [-10.081, 12.202, 20.629], [-8.795, 9.699, 20.629], [-16.346, 18.458, 20.629], [-15.06, 15.955, 20.629], [-13.774, 13.453, 20.629], [-12.488, 10.951, 20.629]]}, "structure_relaxed_by_DFT": {"cell_angstrom": [[-2.736, 11.261, 0.0], [-12.202, 0.0, 0.0], [0.0, 0.0, 26.129]], "elements": ["Ga", "Ga", "Ga", "Ga", "Ga", "Ga", "Ga", "Ga", "O", "O", "O", "O", "O", "O", "O", "O", "O", "O", "O", "O", "Ga", "Ga", "Ga", "Ga", "Ga", "Ga", "Ga", "Ga", "O", "O", "O", "O", "O", "O", "O", "O", "O", "O", "O", "O", "Ga", "Ga", "Ga", "Ga", "Ga", "Ga", "Ga", "Ga", "O", "O", "O", "O", "O", "O", "O", "O", "O", "O", "O", "O", "Ga", "Ga", "Ga", "Ga", "Ga", "Ga", "Ga", "Ga", "O", "O", "O", "O", "O", "O", "O", "O", "O", "O", "O", "O", "Ga", "Ga", "Ga", "Ga", "Ga", "Ga", "Ga", "Ga", "O", "O", "O", "O", "O", "O", "O", "O", "O", "O", "O", "O", "Ga", "Ga", "Ga", "Ga", "Ga", "Ga", "Ga", "Ga", "O", "O", "O", "O", "O", "O", "O", "O", "O", "O", "O", "O", "Rh", "Rh", "Rh", "Rh", "Rh", "Rh", "Rh", "Rh", "Rh", "Rh", "Rh", "Rh", "Rh", "Rh", "Rh", "Rh", "Rh", "Rh", "Rh", "Rh", "Rh", "Rh", "Rh", "Rh", "Rh", "Rh", "Rh", "Rh", "Rh", "Rh", "Rh", "Rh", "Rh", "Rh", "Rh", "Rh", "Rh", "Rh", "Rh", "Rh", "Rh", "Rh", "Rh", "Rh", "Rh", "Rh", "Rh", "Rh", "Rh", "Rh", "Rh", "Rh", "Rh", "Rh", "Rh", "Rh", "Rh", "Rh", "Rh", "Rh", "Rh", "Rh", "Rh", "Rh", "Rh", "Rh", "Rh", "Rh", "Rh", "Rh", "Rh", "Rh"], "positions_angstrom": [[-5.7, 4.509, 5.843], [-7.068, 10.14, 5.843], [-7.867, 1.117, 5.842], [-9.235, 6.748, 5.842], [-2.08, 0.945, 5.85], [-3.448, 6.575, 5.85], [-11.49, 4.684, 5.85], [-12.858, 10.314, 5.85], [-4.823, 3.044, 5.566], [-6.191, 8.674, 5.566], [-8.747, 2.581, 5.566], [-10.115, 8.211, 5.566], [-13.172, 4.216, 5.524], [-14.54, 9.847, 5.524], [-0.398, 1.412, 5.524], [-1.765, 7.042, 5.524], [-9.691, 5.052, 5.501], [-11.059, 10.683, 5.501], [-3.879, 0.574, 5.5], [-5.247, 6.205, 5.5], [-11.604, 1.645, 7.02], [-12.972, 7.275, 7.02], [-1.965, 3.984, 7.02], [-3.333, 9.615, 7.02], [-8.916, 3.665, 7.067], [-10.284, 9.295, 7.067], [-4.653, 1.963, 7.068], [-6.021, 7.594, 7.068], [-10.246, 0.399, 7.186], [-11.614, 6.03, 7.186], [-3.324, 5.229, 7.186], [-4.692, 10.86, 7.186], [-6.508, 1.296, 7.074], [-7.876, 6.926, 7.074], [-7.061, 4.332, 7.073], [-8.429, 9.963, 7.073], [-2.647, 2.23, 7.177], [-4.015, 7.861, 7.177], [-10.922, 3.399, 7.177], [-12.29, 9.029, 7.177], [-6.082, 4.481, 8.649], [-7.45, 10.111, 8.649], [-7.489, 1.15, 8.649], [-8.857, 6.78, 8.649], [-2.152, 0.874, 8.649], [-3.52, 6.505, 8.649], [-11.418, 4.756, 8.649], [-12.786, 10.386, 8.649], [-4.843, 3.133, 8.649], [-6.211, 8.763, 8.649], [-8.727, 2.498, 8.649], [-10.095, 8.128, 8.649], [-1.057, 4.171, 8.649], [-2.425, 9.801, 8.649], [-12.513, 1.46, 8.649], [-13.881, 7.09, 8.649], [-9.429, 5.008, 8.649], [-10.797, 10.639, 8.649], [-4.141, 0.622, 8.649], [-5.509, 6.252, 8.649], [-11.475, 1.687, 10.139], [-12.852, 7.33, 10.155], [-2.096, 3.944, 10.139], [-3.455, 9.562, 10.155], [-8.932, 3.701, 10.125], [-10.283, 9.351, 10.119], [-4.639, 1.93, 10.126], [-6.024, 7.542, 10.12], [-10.205, 0.363, 10.161], [-11.588, 5.998, 10.13], [-3.366, 5.269, 10.162], [-4.718, 10.894, 10.131], [-6.48, 1.344, 10.173], [-7.865, 6.948, 10.194], [-7.09, 4.288, 10.172], [-8.442, 9.944, 10.194], [-2.663, 2.18, 10.136], [-4.049, 7.8, 10.152], [-10.908, 3.452, 10.136], [-12.258, 9.092, 10.152], [-6.162, 4.494, 11.762], [-7.409, 10.136, 11.745], [-7.409, 1.138, 11.762], [-8.898, 6.757, 11.745], [-2.154, 0.775, 11.657], [-3.535, 6.395, 11.703], [-11.417, 4.858, 11.657], [-12.772, 10.499, 11.703], [-4.911, 3.177, 11.619], [-6.329, 8.678, 11.618], [-8.66, 2.455, 11.619], [-9.977, 8.215, 11.618], [-1.026, 4.206, 11.614], [-2.358, 9.879, 11.609], [-12.546, 1.426, 11.614], [-13.949, 7.014, 11.609], [-9.389, 4.984, 11.63], [-10.781, 10.665, 11.748], [-4.182, 0.648, 11.63], [-5.525, 6.228, 11.748], [-11.775, 1.853, 13.221], [-13.176, 7.221, 13.25], [-1.796, 3.78, 13.221], [-3.13, 9.673, 13.25], [-8.989, 3.577, 13.073], [-10.493, 9.187, 13.117], [-4.582, 2.056, 13.074], [-5.814, 7.706, 13.118], [-10.292, 0.599, 13.284], [-11.559, 6.263, 12.968], [-3.279, 5.033, 13.286], [-4.748, 10.631, 12.968], [-6.385, 1.398, 13.301], [-8.338, 6.923, 13.501], [-7.186, 4.235, 13.301], [-7.966, 9.972, 13.502], [-2.632, 2.126, 12.978], [-3.891, 7.873, 12.968], [-10.939, 3.507, 12.978], [-12.416, 9.02, 12.967], [-8.393, 17.85, 15.262], [-7.149, 15.374, 14.937], [-5.831, 12.86, 15.038], [-4.687, 10.468, 15.019], [-5.99, 19.056, 15.007], [-10.769, 16.738, 14.885], [-9.52, 14.078, 14.898], [-8.272, 11.418, 14.885], [-9.636, 20.284, 14.999], [-14.353, 17.688, 15.019], [-13.209, 15.297, 15.038], [-11.892, 12.783, 14.938], [-10.649, 10.305, 15.261], [-12.14, 19.133, 14.999], [-4.703, 16.74, 14.962], [-15.622, 14.078, 15.211], [-14.336, 11.413, 14.96], [-15.787, 20.358, 15.007], [-7.859, 19.814, 16.842], [-6.535, 17.205, 16.901], [-5.313, 14.742, 16.874], [-3.928, 12.132, 16.868], [-2.682, 9.684, 16.848], [-10.254, 18.49, 16.892], [-8.944, 15.864, 16.811], [-7.675, 13.473, 16.787], [-6.417, 11.032, 16.857], [-13.917, 19.602, 16.842], [-12.624, 17.124, 16.857], [-11.366, 14.682, 16.787], [-10.096, 12.291, 16.811], [-8.787, 9.666, 16.892], [-16.359, 18.474, 16.848], [-15.113, 16.025, 16.868], [-13.728, 13.413, 16.874], [-12.505, 10.951, 16.901], [-8.399, 17.832, 18.681], [-7.113, 15.329, 18.681], [-5.827, 12.827, 18.681], [-4.541, 10.324, 18.681], [-5.991, 19.083, 18.681], [-10.806, 16.58, 18.681], [-9.52, 14.078, 18.681], [-8.234, 11.576, 18.681], [-9.684, 20.334, 18.681], [-14.5, 17.832, 18.681], [-13.214, 15.329, 18.681], [-11.928, 12.827, 18.681], [-10.642, 10.324, 18.681], [-12.092, 19.083, 18.681], [-4.705, 16.58, 18.681], [-15.622, 14.078, 18.681], [-14.336, 11.576, 18.681], [-15.786, 20.334, 18.681], [-7.838, 19.708, 20.575], [-6.552, 17.206, 20.575], [-5.266, 14.704, 20.575], [-3.98, 12.201, 20.575], [-2.694, 9.699, 20.575], [-10.245, 18.457, 20.575], [-8.96, 15.955, 20.575], [-7.674, 13.452, 20.575], [-6.388, 10.95, 20.575], [-13.939, 19.708, 20.575], [-12.653, 17.206, 20.575], [-11.367, 14.704, 20.575], [-10.081, 12.201, 20.575], [-8.795, 9.699, 20.575], [-16.346, 18.457, 20.575], [-15.061, 15.955, 20.575], [-13.775, 13.452, 20.575], [-12.489, 10.95, 20.575]]}, "notes_on_the_results": {"warnings": ["The ceramic's top, from which the height is taken, is at its highest O, and 0.21 Å above the bare face's. Of the atoms in its outer 1 Å, 2 of 12 O have risen by 0.22 Å, 8 of 8 Ga have risen by 0.14 to 0.30 Å and 6 of 12 O have sunk by 0.29 to 0.32 Å. The rest have kept their heights within 0.1 Å."]}, "run_times": ["search of a film's placings with PET-MAD (192 atoms): 283 s on 16 vCPUs (AMD EPYC).", "r²SCAN+rVV10 relaxation of a slab, 6 runs (72 to 192 atoms): 39 to 1,197 s each on 16 vCPUs (AMD EPYC, Intel Xeon).", "r²SCAN+rVV10 levels of a slab (192 atoms): 132 s on 16 vCPUs (AMD EPYC)."]}